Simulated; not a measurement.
{"formula": "Ag2Au4Sn3", "space_group": "C2/m", "property": "electric field gradients and quadrupole couplings", "method": {"name": "r²SCAN", "program": "dft", "known_error": "These runs use's own PAW data, which differ from the ground state's."}, "notes": ["The gradients are for atoms at rest. Vzz is the tensor's principal value of largest size. A coupling is the size of eQVzz/h, for the isotope's tabulated quadrupole moment Q (Stone, IAEA, INDC(NDS)-0833, 2021). A site's number counts its element's sites in the structure's order.", "Spin–orbit coupling is left out, which can move the gradients at and beside Au and Sn. In our tests it moved some heavy elements' by next to nothing, and Bi's in Bi₂Se₃ by over half."], "caution": "Some of these results are doubtful; see the notes after them.", "values": {"sites": {"Ag": {"Vzz_1e21_V_per_m2": 4.74, "asymmetry": 0.02}, "Au1": {"Vzz_1e21_V_per_m2": 13.4, "asymmetry": 0.02, "Vzz_axis": "at 74° to its shortest bond (to Sn)", "isotope": "197Au", "quadrupole_coupling_size_MHz": 177, "highest_NQR_line_MHz": 88.6}, "Au2": {"Vzz_1e21_V_per_m2": 5.48, "asymmetry": 0.01, "Vzz_axis": "towards a neighbouring Sn", "isotope": "197Au", "quadrupole_coupling_size_MHz": 72.4, "highest_NQR_line_MHz": 36.2}, "Sn1": {"Vzz_1e21_V_per_m2": 11.5, "asymmetry": 0.01}, "Sn2": {"Vzz_1e21_V_per_m2": 5.82, "asymmetry": 0.03}}}, "structure": {"cell": {"a": 7.927, "b": 4.585, "c": 11.345, "beta": 103.52}, "sites": [["Ag", "4i", 0.2663, 0, 0.8023], ["Au", "4i", 0.1006, 0, 0.2969], ["Au", "4i", 0.3657, 0, 0.0954], ["Sn", "2a", 0, 0, 0], ["Sn", "4i", 0.4561, 0, 0.3625]], "relaxed_in": "r²SCAN", "starting_structure": "a calculated one from the Alexandria database"}, "ground_state": {"method": "r²SCAN", "program": "dft", "energy_above_hull_meV_per_atom": 88, "magnetic_order": "none"}, "notes_on_the_results": {"notes": ["By Löwdin's projections in the DFT code, Au1's d orbitals hold 9.69 electrons, and dxy + dx²−y² − (dxz + dyz)/2 − dz² is −0.07, with z along the axis of Vzz; Au2's d orbitals hold 9.72 electrons, and dxy + dx²−y² − (dxz + dyz)/2 − dz² is −0.02, with z along the axis of Vzz. These counts move charge from anions to cations, so they compare only between sites with like neighbours, and to about 0.03 electron. A positive imbalance makes Vzz more positive, but uneven p orbitals, which aren't counted, often outweigh it.", "The gradient at Au1 and Au2 is less sure than the known error says. Those of linear gold(I) were 11 to 38% too small, and those of square-planar gold(III) up to 1.9 mm/s off, most of all where the measured one is near zero.", "At Ag, Sn1 and Sn2, a coarser mesh of k-points may change the gradient by up to a quarter, or by 0.04 × 10²¹ V/m² where it is small.", "The remaining notes are on the crystal's structure and ground state.", "The crystal's relaxation moved far from the starting structure.", "The crystal's structure is within 0.1 Å of space group R-3m."]}, "run_times": {"this_property": ["r²SCAN single point with electric field gradients (9 atoms, 2,166 k-points): 2.3 min on 16 vCPUs (Intel Xeon).", "r²SCAN single point with electric field gradients on a coarser k-mesh as a check (9 atoms, 980 k-points): 5.0 min on 4 vCPUs (Intel Xeon).", "r²SCAN single point (9 atoms, 484 k-points): 17 s on 16 vCPUs (Intel Xeon).", "Together these used 61 vCPU-minutes."]}}